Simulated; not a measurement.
{"formula": "CoIrAl2", "space_group": "Fm-3m", "property": "relaxed structure and formation energy", "method": {"name": "r²SCAN", "program": "our DFT code", "known_error": "On magnetic metals in our tests, it missed measured formation enthalpies by 0.08 eV per atom and volumes by 2% on average. Its competing phases and elements may have used one too. Put on one zero, their energies agreed within 0.13 meV per atom in nine of ten, but about one magnetic run in fifty ended in another state."}, "notes": ["A learned potential took the relaxation's first steps, and DFT finished it. No distortion of lower symmetry was looked for, except any that an order of spins or orbitals brings, so the crystal may be unstable against one.", "The values with spin–orbit coupling rest on a further run, with no atom moved and the spins started along c. All the others leave it out. In our tests on six compounds, our DFT code and VASP differed by 0.01 eV per atom on average in the coupling's effect on the formation energy.", "The hull is built from a list of measured and predicted phases of these elements, in the same method. Most of those were relaxed by a learned potential and then loosely by DFT, which in a few left the potential's cell as it was.", "In our tests the cohesive energies of 22 transition metals missed by 0.4 eV per atom on average, and a compound carries its elements' errors in proportion.", "The states at the Fermi level are averaged over about 0.1 eV.", "The formation energy is relative to ferromagnetic fcc Co (lower in r²SCAN than its usual form), fcc Ir and fcc Al.", "Our list of phases has no other structure of this formula, so none was compared.", "The relaxed crystal is itself among the listed phases, one from the Materials Project.", "r²SCAN puts the magnetic metals Cr, Fe and Co too low in energy beside many of their compounds, so one that has been made can seem unstable, most of all where that element is among its competing phases. In our tests, the formation energies of CoSb, Co₂P, Zr₂Co, HfCo₂, FeGe, FeSi and Cr₃Si lay about 0.1 to 0.2 eV per atom above measured ones, but those of Pt's alloys with Cr or Fe (CrPt₃, FePt, FePt₃ and Fe₃Pt) lay about as far below.", "r²SCAN can give a metal moments that are too large, or that the real one lacks, and can choose the wrong order."], "values": {"formation_energy_eV_per_atom": -0.817, "energy_above_hull_meV_per_atom": 0, "cohesive_energy_eV_per_atom": 5.58, "band_gap_eV": 0.0, "states_at_fermi_level_per_eV_per_atom": 0.23, "unenhanced_sommerfeld_coefficient_mJ_per_K2_per_mol_of_atoms": 0.53, "density_g_per_cm3": 10.04, "volume_Å3_per_atom": 12.61, "magnetic_order": "antiferromagnetic", "kind_of_order_is_decided_in_this_method": true, "net_moment_μB_per_formula_unit": 0.0, "formation_energy_with_spin_orbit_eV_per_atom": -0.805, "band_gap_with_spin_orbit_eV": 0.0, "states_at_fermi_level_with_spin_orbit_per_eV_per_atom": 0.24, "dimensions_of_bonding": 3, "is_polar": false, "nearest_neighbours_Å": {"Co–Al": 2.54, "Ir–Al": 2.54}, "neighbours": {"Co": "8 Al at 2.54 Å and 6 Ir at 2.93 Å", "Ir": "8 Al at 2.54 Å and 6 Co at 2.93 Å", "Al": "4 Co at 2.54 Å, 4 Ir at 2.54 Å and 6 Al at 2.93 Å"}, "lowest_mixture_of_other_formulas": [{"formula": "CoIr2Al3", "space_group": "P4/mmm", "share_of_atoms": 0.75, "formation_energy_eV_per_atom": -0.885, "structure_is_from": "OQMD"}, {"formula": "CoAl", "space_group": "Pm-3m", "share_of_atoms": 0.25, "formation_energy_eV_per_atom": -0.537, "structure_is_from": "the Materials Project"}], "energy_above_that_mixture_meV_per_atom": -19}, "structure": {"cell": {"a": 5.865}, "sites": [["Co", "4a", 0, 0, 0], ["Ir", "4b", 0.5, 0.5, 0.5], ["Al", "8c", 0.25, 0.25, 0.25]], "relaxed_in": "r²SCAN", "before_relaxation": {"source": "a calculated one from the Materials Project", "space_group": "Fm-3m", "cell": {"a": 5.856}, "sites": [["Co", "4a", 0, 0, 0], ["Ir", "4b", 0.5, 0.5, 0.5], ["Al", "8c", 0.25, 0.25, 0.25]]}}, "notes_on_the_results": {"notes": ["Its electrons could fill whole bands, but these overlap the next by at least 1.71 eV."]}, "run_times": {"relaxation_and_ground_state": ["The learned potential PET-OMat, first guess at the structure, which DFT may not use (4 atoms): 11 s on 4 vCPUs (AMD EPYC).", "Our DFT code, r²SCAN single point, 6 runs: from 4 s (4 atoms, 1,024 k-points, light settings) to 13 s (8 atoms, 512 k-points, spin-polarised, light settings) on 4 vCPUs (AMD EPYC), summing to 52 s.", "Our DFT code, r²SCAN single point, 3 runs (spin-polarised): from 10 s (16 atoms, 256 k-points, light settings) to 24 s (16 atoms, 1,024 k-points) on 16 vCPUs (AMD EPYC), summing to 49 s.", "Our DFT code, r²SCAN relaxation (4 atoms, 9×9×9 k-mesh, spin-polarised, 4 steps): 7 s on 4 vCPUs (AMD EPYC).", "Our DFT code, r²SCAN relaxation, 3 runs (spin-polarised): from 8 s (4 atoms, 16×16×16 k-mesh, 4 steps) to 16 s (16 atoms, 200 k-points, 5 steps) on 16 vCPUs (AMD EPYC), summing to 33 s.", "Our DFT code, r²SCAN single point (8 atoms, 512 k-points, spin-polarised, light settings): 25 s on 4 vCPUs (AMD EPYC).", "Our DFT code, r²SCAN single point with band energies (8 atoms, 2,048 k-points, bands at 207 k-points, spin-polarised): 18 s on 16 vCPUs (AMD EPYC).", "Our DFT code, r²SCAN single point with density of states (8 atoms, 245 k-points, 1,960-point k-mesh for the density of states, spin-polarised): 5 s on 16 vCPUs (AMD EPYC).", "Our DFT code, r²SCAN+SOC single point with density of states (8 atoms, 245 k-points, 1,960-point k-mesh for the density of states): 57 s on 16 vCPUs (AMD EPYC).", "Together these used 50 vCPU-minutes."]}}